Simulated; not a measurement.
{"formula": "Y2Ir3Si5", "space_group": "Ibam", "property": "Mössbauer parameters", "of": {"nucleus": "193Ir"}, "method": {"name": "r²SCAN", "program": "dft", "known_error": "These runs use's own PAW data, which differ from the ground state's."}, "notes": ["Spin–orbit coupling is left out, which can move the gradients at and beside Ir. In our tests it moved some heavy elements' by next to nothing, and Bi's in Bi₂Se₃ by over half."], "structure": {"cell": {"a": 9.944, "b": 11.412, "c": 5.817}, "sites": [["Y", "8j", 0.2293, 0.3694, 0], ["Ir", "4a", 0, 0, 0.25], ["Ir", "8j", 0.1146, 0.6394, 0], ["Si", "4b", 0.5, 0, 0.25], ["Si", "8g", 0, 0.2268, 0.25], ["Si", "8j", 0.1547, 0.106, 0]], "relaxed_in": "r²SCAN", "starting_structure": "a calculated one from the Materials Project"}, "values": {"sites": {"Ir1": {"isomer_shift_mm_per_s": -0.15, "quadrupole_splitting_mm_per_s": -2.93, "Vzz_1e21_V_per_m2": -17.9, "asymmetry": 0.61, "Vzz_axis": "along a"}, "Ir2": {"isomer_shift_mm_per_s": 0.97, "quadrupole_splitting_mm_per_s": -1.33, "Vzz_1e21_V_per_m2": -8.55, "asymmetry": 0.25, "Vzz_axis": "at 51° to its shortest bond (to Si)"}}, "mean_isomer_shift_mm_per_s": 0.6}, "ground_state": {"method": "r²SCAN", "program": "dft", "energy_above_hull_meV_per_atom": 0, "magnetic_order": "none"}, "notes_on_the_results": {"notes": ["The parameters are for atoms at rest. Velocities are for the γ ray of 73 keV. The splitting has the sign of eQVzz, for the ground level's tabulated quadrupole moment Q of +751 mb (Stone, IAEA, INDC(NDS)-0833, 2021). A site's number counts its element's sites in the structure's order.", "By Löwdin's projections in the DFT code, Ir1's d orbitals hold 8.08 electrons, and dxy + dx²−y² − (dxz + dyz)/2 − dz² is −0.13, with z along the axis of Vzz; Ir2's d orbitals hold 8.14 electrons, and dxy + dx²−y² − (dxz + dyz)/2 − dz² is +0.07, with z along the axis of Vzz. These counts move charge from anions to cations, so they compare only between sites with like neighbours, and to about 0.03 electron. A positive imbalance makes Vzz more positive, but uneven p orbitals, which aren't counted, often outweigh it.", "The isomer shift is against Ir metal, from the density at the nucleus by a straight line that is fitted to the measured shifts of 7 sites. So few sites make the known error itself unsure, and five of them are complex ions, which we calculated in salts of our own choice."]}, "run_times": {"this_property": ["r²SCAN single point with electric field gradients (20 atoms, 576 k-points): 2.0 min on 4 vCPUs (Intel Xeon).", "r²SCAN single point with electric field gradients on a coarser k-mesh as a check (20 atoms, 288 k-points): 39 s on 4 vCPUs (Intel Xeon).", "r²SCAN single point (20 atoms, 288 k-points): 18 s on 16 vCPUs (AMD EPYC).", "Together these used 16 vCPU-minutes."]}}